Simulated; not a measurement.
{"material": "Pnma Ru₄Si₃(001) on Pmmn Cu₃Al(001)", "family": "joints between two conductors", "design": {"substrate": "Cu3Al", "film": "Ru4Si3", "fit": 1}, "method": "One abrupt interface between two stoichiometric slabs in vacuum, at 0 K, with the film strained to the substrate. Indices are on the axes of each space group's standard setting. Each crystal was relaxed beforehand in r²SCAN+rVV10 in VASP. The learned potential PET-MAD ranked its faces and endings, and with D3 chose the arrangement, and but for magnetic metals and some other magnets set the film's thinning and inner displacements and each slab's far face, which DFT holds as they are. r²SCAN+rVV10 in our DFT code (PAW, 480 eV, dipole correction) relaxed up to 6 Å on each side of the interface, and the same atoms of each slab alone, for up to three pairs of endings. The values are those of the pair with the highest work of separation less the cost of its two cuts, which is the potential's less what the bare slabs gain in DFT.", "check_against_measurements": {"summary": "The works were compared with published values for 30 pairs. The 6 pairs of solid elements, whose values rest on estimated surface energies, were 0.27 J/m² off (root mean square), but the 24 of a metal on a carbide, nitride or boride, mostly measured as liquid drops and then raised by 28% (the median by which the solid metals' calculated surface energies exceed their liquids' measured surface tensions), were 1.3 J/m² too high on average, and their differences hardly beat predicting none (1.15 against 1.26 J/m²). The work functions of 41 faces, nearly all of elements, were 0.31 eV off, and 0.11 eV too low on average. Works between other compounds, and the distance, are unchecked. About a fifth of the library was added after this comparison: most of its magnets, ordered alloys and semimetals, every crystal of over 24 atoms, and those with Pr, Nd or a noble gas.", "properties": {"work of separation": {"bar": "missed, with an error in a change of 1.18 J/m², against a bar of 0.45 and 1.44 for predicting no change", "least_change_taken_as_resolved": "1.45 J/m²"}, "contact potential": {"bar": "missed, with an error in a change of 0.41 eV, against a bar of 0.30 and 0.82 for predicting no change", "least_change_taken_as_resolved": "0.45 eV"}}}, "warnings": ["Only those faces of Ru₄Si₃ that have small cells were tried, so it may have one of lower energy.", "Nothing tests how far the two crystals would react in time, or whether this interface could be grown. Other faces, endings or oxygen contents can give very different values."], "substrate": {"formula": "Cu3Al", "space_group": "Pmmn", "lattice_lengths_A": [4.175, 5.096, 4.498], "face": "(001)", "cells_in_the_ending": 1, "outer_planes_before_relaxing": "CuAl, Cu₂ at 0.8 Å, Cu₂ at 2.2 Å", "on_the_relaxed_bare_face": "each element's outermost atom lies at a depth of 0.0 Å for Al and 0.1 Å for Cu", "bare_work_function_eV": 4.58}, "film": {"formula": "Ru4Si3", "space_group": "Pnma", "lattice_lengths_A": [5.172, 4.007, 17.111], "face": "(001)", "cells_in_the_ending": 1, "outer_planes_before_relaxing": "RuSi, Ru at 1.0 Å, Si at 1.5 Å, Ru at 2.3 Å", "on_the_relaxed_bare_face": "each element's outermost atom lies at a depth of 0.0 Å for Si and 0.1 Å for Ru", "note": "The lattice lengths are the unstrained crystal's, and the bare levels the strained film's.", "bare_work_function_eV": 4.64}, "fit": "1 cell of Ru₄Si₃(001) on 1 of Cu₃Al(001), with [010] along [100], in 21.3 Å² and 52 atoms; the film is strained by +4.2% and −1.5% in the plane and −1.3% along its normal", "values": {"work_of_separation_J_per_m2": 4.04, "shortest_distance_across_A": 2.39, "contact_potential_eV": 0.06}, "standard_errors": {"work_of_separation_J_per_m2": 0.12, "contact_potential_eV": 0.13, "shortest_distance_across_A": 0.02}, "definitions": {"work_of_separation_J_per_m2": "The energy to part the interface into two relaxed slabs, with the film still strained.", "shortest_distance_across_A": "The shortest distance between an atom of the substrate and one of the film.", "contact_potential_eV": "The film's work function less the substrate's, on the bare faces that join.", "standard_errors": "Rough allowances for tied endings, a field in a slab, charge in r²SCAN's bands or a semimetal's gap on the k-mesh. They aren't statistical, and leave out the method's own error."}, "search": ["the learned potential PET-MAD, with D3's dispersion, relaxed 48 placings of 6 pairs of endings, and has a work of separation of 4.55 J/m² for this one", "Cu₃Al ends, before relaxing and in one cell of its face, in CuAl, Cu₂ at 0.8 Å, Cu₂ at 2.2 Å", "Ru₄Si₃ ends, before relaxing and in one cell of its face, in RuSi, Ru at 1.0 Å, Si at 1.5 Å, Ru at 2.3 Å"], "other_endings": ["in the same DFT with Cu₃Al ending in Cu₂, CuAl at 0.8 Å, CuAl at 2.3 Å, which ranks 0.22 J/m² behind: contact potential −0.20 eV and work of separation 3.79 J/m², with a bare work function of 4.84 eV for Cu₃Al and Si–Cu nearest across (its joined cell's furthest atom, of Cu, moved 0.20 Å)", "in the same DFT with Ru₄Si₃ ending in RuSi, RuSi at 1.3 Å, RuSi at 2.4 Å, which ranks 0.29 J/m² behind: contact potential +0.10 eV and work of separation 3.68 J/m², with a bare work function of 4.68 eV for Ru₄Si₃ and Si–Cu nearest across (its joined cell's furthest atom, of Cu, moved 0.20 Å)", "another pair of endings ties with the first, in this ranking or in the potential's alone, so its values could have come first"], "bonding": "shortest distance across 2.39 Å (Si–Cu, the film's atom first); contacts within 1.17 times their covalent radii and 0.7 Å of both atoms' shortest: Si–Cu 14.1 per nm² at 2.39–2.55 Å, Ru–Cu 23.5 per nm² at 2.53–3.10 Å, Ru–Al 14.1 per nm² at 2.60–2.64 Å", "structure": {"cell_A": [[4.175, 0.0, 0.0], [0.0, 5.096, 0.0], [0.0, 0.0, 43.2]], "symbols": "Al Cu Cu Cu Cu Cu Cu Al Al Cu Cu Cu Cu Cu Cu Al Al Cu Cu Cu Cu Cu Cu Al Si Ru Ru Si Si Ru Ru Si Ru Ru Si Ru Ru Si Si Ru Ru Si Si Ru Ru Si Ru Ru Si Ru Ru Si", "substrate_atoms": 24, "positions_from_the_learned_potential_A": [[2.09, 5.09, 7.26], [2.09, 2.55, 7.3], [0.0, 1.28, 7.9], [0.0, 3.81, 7.9], [2.09, 1.27, 9.45], [2.09, 3.82, 9.45], [4.17, 5.09, 10.14], [4.17, 2.55, 10.16], [2.09, 5.1, 11.64], [2.09, 2.55, 11.64], [0.0, 1.27, 12.38], [0.0, 3.83, 12.38], [2.09, 1.28, 13.83], [2.09, 3.82, 13.83], [4.17, 0.0, 14.58], [0.0, 2.56, 14.59], [2.09, 5.07, 16.02], [2.09, 2.54, 16.04], [4.18, 1.29, 16.81], [4.17, 3.86, 16.86], [2.09, 1.13, 18.17], [2.08, 3.72, 18.25], [0.0, 0.13, 19.23], [4.17, 2.6, 19.13], [4.16, 2.91, 35.94], [4.16, 0.42, 35.94], [2.07, 3.69, 34.89], [2.07, 1.24, 35.01], [4.16, 4.68, 33.74], [4.16, 2.08, 33.65], [2.07, 0.35, 32.69], [2.07, 2.81, 32.49], [4.16, 3.84, 31.54], [4.16, 1.29, 31.06], [2.07, 0.23, 30.21], [2.07, 2.91, 29.9], [4.16, 4.65, 28.86], [4.16, 2.14, 28.85], [2.07, 3.79, 27.65], [2.07, 1.2, 27.62], [4.16, 2.94, 26.55], [4.16, 0.35, 26.53], [2.08, 1.99, 25.34], [2.08, 4.59, 25.34], [4.17, 1.23, 24.29], [4.17, 3.91, 23.96], [2.08, 2.83, 23.16], [2.08, 0.28, 22.66], [4.17, 1.37, 21.82], [4.17, 3.76, 21.48], [2.08, 1.99, 20.51], [2.08, 4.49, 20.5]], "relaxed_positions_A": [[2.09, 5.09, 7.26], [2.09, 2.55, 7.3], [0.0, 1.28, 7.9], [0.0, 3.81, 7.9], [2.09, 1.27, 9.45], [2.09, 3.82, 9.45], [4.17, 5.09, 10.14], [4.17, 2.55, 10.16], [2.09, 5.1, 11.64], [2.09, 2.55, 11.64], [0.0, 1.27, 12.38], [0.0, 3.83, 12.38], [2.09, 1.28, 13.83], [2.09, 3.82, 13.83], [4.17, 0.0, 14.58], [-0.0, 2.56, 14.62], [2.09, 5.08, 16.03], [2.09, 2.54, 16.07], [4.17, 1.28, 16.85], [4.17, 3.86, 16.89], [2.09, 1.16, 18.2], [2.08, 3.73, 18.29], [-0.0, 0.12, 19.27], [4.17, 2.59, 19.16], [4.17, 2.9, 36.01], [4.17, 0.41, 36.01], [2.08, 3.68, 34.96], [2.08, 1.23, 35.07], [4.17, 4.67, 33.81], [4.17, 2.06, 33.72], [2.08, 0.34, 32.76], [2.08, 2.8, 32.55], [4.17, 3.83, 31.61], [4.17, 1.28, 31.13], [2.08, 0.22, 30.28], [2.08, 2.89, 29.97], [4.17, 4.64, 28.93], [4.17, 2.13, 28.92], [2.08, 3.78, 27.71], [2.08, 1.19, 27.69], [4.17, 2.92, 26.62], [4.17, 0.34, 26.59], [2.08, 1.99, 25.41], [2.08, 4.57, 25.41], [4.17, 1.23, 24.35], [4.17, 3.9, 24.01], [2.08, 2.84, 23.2], [2.08, 0.28, 22.72], [4.17, 1.34, 21.86], [4.17, 3.75, 21.53], [2.08, 1.99, 20.58], [2.08, 4.51, 20.55]], "largest_force_eV_per_A": 0.03}, "run_times": ["structure search with the learned potential PET-MAD and D3 (52 atoms): 175 s on 16 vCPUs (AMD EPYC).", "r²SCAN+rVV10 relaxation of a slab in our DFT code, 7 runs (24 to 52 atoms): 31 to 120 s each on 16 vCPUs (AMD EPYC, Intel Xeon).", "r²SCAN+rVV10 single point of a slab in our DFT code, 7 runs (24 to 52 atoms): 22 to 94 s each on 16 vCPUs (AMD EPYC, Intel Xeon)."]}